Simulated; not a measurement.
{"formula": "Np(IO3)4", "space_group": "P4_2/n", "property": "magnetic ground state among collinear orders", "method": {"name": "r²SCAN+rVV10", "program": "dft", "known_error": "On compounds of Ce, Yb and the actinides in our tests, it told rightly whether a magnet has a net moment or is an antiferromagnet in 29 of 41, and gave moments to 30 of 43 that have no magnetic order."}, "notes": ["The moments are spins alone, and a site's is that within a sphere whose radius is about 0.4 of its atom's shortest bond.", "The values with spin–orbit coupling rest on a further run, with no atom moved and the spins started along c. All the others leave it out. A small change in an actinide's spin doesn't show that the coupling matters little.", "A partly filled 5f shell has several states in r²SCAN, and a calculation can end in one that is up to 0.1 eV per atom above the lowest, with another gap and another ranking of the magnetic orders.", "The moments on neptunium are the spins alone, without the orbital moment, which opposes the spin and is usually as large or larger. The real moments on neptunium, and their order, may be quite different, or they may vanish.", "r²SCAN puts the filled 5f levels of neptunium too high and the empty ones too low, so the real gap may be much wider than r²SCAN's, as it was by 1.5 to 2 eV in our tests of three dioxides.", "With spin–orbit coupling a gap in r²SCAN+rVV10 is usually too narrow, so it needn't be nearer the real one than the gap without."], "caution": "Some of these results are doubtful; see the notes after them.", "values": {"magnetic_order": "ferromagnetic", "kind_of_order_is_decided_in_this_method": false, "net_moment_μB_per_formula_unit": 3.0, "magnetisation_T": 0.14, "site_moments_μB": {"Np": 2.66}, "with_spin_orbit": {"sizes_of_spin_moments_μB": {"Np": 2.53}, "net_spin_moment_μB_per_formula_unit": 2.87}, "without_it_on_the_same_k_points": {"sizes_of_spin_moments_μB": {"Np": 2.66}, "net_spin_moment_μB_per_formula_unit": 3.0}, "list_of_orders": [{"order": "spins opposed in none of the Np–Np pairs at 5.30 Å and all at 7.40 Å", "energy_meV_per_magnetic_atom": 0.0}, {"order": "parallel spins", "energy_meV_per_magnetic_atom": 0}, {"order": "spins opposed in none of the Np–Np pairs at 5.30 Å and half at 7.40 Å", "energy_meV_per_magnetic_atom": 0.0}, {"order": "spins opposed in all of the Np–Np pairs at 5.30 Å and half at 7.40 Å", "energy_meV_per_magnetic_atom": 0.2}]}, "structure": {"origin_choice": 2, "cell": {"a": 9.771, "c": 5.297}, "sites": [["Np", "2a", 0.25, 0.25, 0.25], ["I", "8g", 0.0289, 0.7488, 0.22], ["O", "8g", 0.0565, 0.3352, 0.0436], ["O", "8g", 0.0922, 0.326, 0.5514], ["O", "8g", 0.1259, 0.8356, 0.7545]], "relaxed_in": "r²SCAN+rVV10", "starting_structure": "a measured one from the Crystallography Open Database"}, "ground_state": {"method": "r²SCAN+rVV10", "program": "dft", "energy_above_hull_meV_per_atom": 6}, "notes_on_the_results": {"notes": ["By their coarse meshes of k-points, the list's energies can be several meV off.", "The lowest orders that were compared lie within 1 meV per magnetic atom of each other, so in this method the crystal would order only below about 10 K, if at all, unless other pairs of spins couple more strongly.", "In a separate calculation of its elastic constants at 0 K, a strain lowered the structure's energy, so it came out mechanically unstable. These values are for it undistorted.", "The magnetic order is undecided, since the lowest states are too close to rank with confidence. One of them has opposed spins and no net moment, and the values are for another.", "No state is clearly lower than this one, of those found from seven collinear starts. The list's distances and energies, per Np, are from rougher runs with fewer k-points, on the structure relaxed from parallel spins. With the full k-points, and relaxed only where that promised a gain, the best other state lies 0.1 meV per Np lower. That is so slight that parallel spins are shown by convention. In the rougher runs, an opposed order at +0.3 meV per Np has a gap in r²SCAN+rVV10 that is 0.07 eV wider than parallel spins'. The list leaves out the state without moments, which lies at +2581.", "The ground state's band edges weren't searched for again with spin–orbit coupling, so its gap with that may be too wide."]}}